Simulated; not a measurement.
{"formula": "ThFe2Si2", "space_group": "I4/mmm", "property": "magnetic ground state among collinear orders", "method": {"name": "r²SCAN", "program": "our DFT code", "known_error": "On metals of V to Ni other than oxides and halides in our tests, it told rightly whether a magnet has a net moment or is an antiferromagnet in 82 of 96, made strong magnets' net moments 14% too large on average, and gave moments to 13 of 22 that have no magnetic order. Its competing phases and elements may have used one too. Put on one zero, their energies agreed within 0.13 meV per atom in nine of ten, but about one magnetic run in fifty ended in another state."}, "notes": ["The moments are spins alone, and a site's is that within a sphere whose radius is about 0.4 of its atom's shortest bond.", "The values with spin–orbit coupling rest on a further run, with no atom moved and the spins started along c. All the others leave it out.", "r²SCAN can give a metal moments that are too large, or that the real one lacks, and can choose the wrong order."], "caution": "Some of these results are doubtful; see the notes after them.", "structure": {"cell": {"a": 4.056, "c": 9.99}, "sites": [["Th", "2a", 0, 0, 0], ["Fe", "4d", 0, 0.5, 0.25], ["Si", "4e", 0, 0, 0.3723]], "relaxed_in": "r²SCAN", "starting_structure": "a calculated one from the Materials Project"}, "values": {"magnetic_order": "antiferromagnetic", "kind_of_order_is_decided_in_this_method": true, "net_moment_μB_per_formula_unit": 0.0, "site_moments_μB": {"Fe": [2.31, -2.31]}, "with_spin_orbit": {"sizes_of_spin_moments_μB": {"Fe": 2.3}}, "without_it_on_the_same_k_points": {"sizes_of_spin_moments_μB": {"Fe": 2.31}}, "list_of_orders": [{"order": "the ground state's order (spins opposed in half of the Fe–Fe pairs at 2.87 Å and all at 5.00 Å)", "energy_meV_per_magnetic_atom": -92}, {"order": "spins opposed in half of the Fe–Fe pairs at 2.87 Å and none at 5.00 Å", "energy_meV_per_magnetic_atom": -83}, {"order": "spins opposed in all of the Fe–Fe pairs at 2.87 Å and none at 5.00 Å", "energy_meV_per_magnetic_atom": -61}, {"order": "parallel spins", "energy_meV_per_magnetic_atom": 0}]}, "ground_state": {"method": "r²SCAN", "program": "our DFT code", "energy_above_hull_meV_per_atom": 0}, "repeats": [{"of": "relaxation and ground state", "report": ["VASP relaxed ThFe₂Si₂ again in r²SCAN, from our DFT code's structure but with its own starting spins, with VASP's own PAW files and energies of the elements. Our DFT code's values are in brackets.", "It has space group I4/mmm, with a = 4.056 Å (4.056 Å), c = 9.982 Å (9.990 Å).", "Formation energy: −0.541 eV per atom (−0.541).", "Volume: 16.42 Å³ per atom (16.44).", "Gap: 0.00 eV (0.00).", "Net moment: 0.00 μB per formula unit (0.00).", "Largest site moment: 2.31 μB (2.31).", "Magnetism: antiferromagnetic, with no net moment. Spins are opposed in half of the Fe–Fe pairs at 2.87 Å and in all at 4.06 Å. The moments within atomic spheres, whose radii are about 0.4 of each atom's shortest bond and so grow with it, are Fe ±2.31 μB.", "This is the lowest state found from 16 collinear starts. On one structure close to the final one, rougher runs with fewer k-points give the states these energies in meV per Fe, by the share of Fe–Fe pairs that are opposed: this order (half at 2.87 Å and all at 4.99 Å), −93; half at 2.87 Å and none at 4.99 Å, −88; all at 2.87 Å and none at 4.99 Å, −65; parallel, 0. With each relaxed and with the full k-points, this state lies 45 meV per Fe below parallel spins. The list leaves out further states, from +7.1 up.", "This order strains the crystal by up to 1.4%, which is averaged out in the structure above."], "run_times": {"this_calculation": ["VASP, r²SCAN single point, 18 runs: from 54 s (5 atoms, 75 k-points, spin-polarised, light settings) to 35 min (10 atoms, 128 k-points, spin-polarised, light settings) on 4 vCPUs, summing to 2.2 h.", "VASP, r²SCAN single point, 5 runs (spin-polarised): from 7.0 min (10 atoms, 144 k-points, light settings) to 55 min (20 atoms, 108 k-points, light settings) on 16 vCPUs, summing to 94 min.", "The learned potential PET-OMat, finite-difference Hessian to precondition DFT's relaxation, 6 runs: from 7 s (5 atoms) to 16 s (10 atoms) on 4 vCPUs, summing to 74 s.", "VASP, r²SCAN relaxation, 4 runs (spin-polarised): from 6.0 min (5 atoms, 243 k-points, 4 steps) to 33 min (10 atoms, 128 k-points, 7 steps) on 16 vCPUs (AMD EPYC), summing to 83 min.", "VASP, r²SCAN relaxation, 2 runs (5 atoms): 2.7 min (256 k-points, 2 steps) and 5.8 min (243 k-points, 6 steps) on 4 vCPUs.", "VASP, r²SCAN single point with band energies (10 atoms, 288 k-points, bands at 136 k-points, spin-polarised): 24 min on 16 vCPUs (Intel Xeon).", "Together these used 63 vCPU-hours."]}}], "notes_on_the_results": {"notes": ["By their coarse meshes of k-points, the list's energies can be several meV off.", "Spins are opposed in half of the Fe–Fe pairs at 2.87 Å and in all at 4.06 Å.", "This is the lowest state found from 21 collinear starts. The list's distances and energies, per Fe, are from rougher runs with fewer k-points, on one structure close to the final one. With the two compared states relaxed and with the full k-points, this state lies 43 meV per Fe below parallel spins. The list leaves out further states, from +16.1 up.", "In its magnetic order, a distortion strains the crystal by up to 1.4%, which is averaged out in the structure that is given."]}}